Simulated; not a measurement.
{"formula": "Fr2LiTmAt6", "space_group": "Fm-3m", "property": "refractive index and optical absorption", "method": {"name": "r²SCAN+rVV10 by independent particles, moved to HSE06's gap, without excitons, local fields, phonons or spin–orbit coupling", "program": "our DFT code", "known_error": "We have no test with 4f electrons held in the core, and in our tests on 54 other crystals with direct gaps over 1.2 eV, it missed the refractive index measured below the gap by 3% on average."}, "notes": ["If p, d or f levels of At form a band edge, spin–orbit coupling mixes them, which can brighten a weak or forbidden transition, though not one that parity forbids. The 4f electrons of Tm are held in the core, so every transition from or to them is missing, and the real crystal can absorb light below these onsets.", "The onsets rest on HSE06's gap, which is too narrow in such halides, and leave out excitons, which lower a real edge and so take back part of that error. In our tests on five, that gap lay from 1.5 eV under the measured edge of absorption to 0.3 above it.", "The remaining notes are on the crystal's structure and ground state.", "Nearly all the compounds of At and Fr from which the hull is built are copies of like elements' compounds, so a missing competing phase is likelier than usual.", "Tm is calculated as trivalent, with its 4f electrons held in the core, so their moment and levels are left out. Its PAW file is pslibrary's, regenerated with an added f projector that was set by agreement with VASP.", "The gap in r²SCAN+rVV10 is usually too narrow, unless a real 4f level lies inside it.", "With spin–orbit coupling a gap in r²SCAN+rVV10 is usually too narrow, so it needn't be nearer the real one than the gap without.", "The ground state's values with spin–orbit coupling are our DFT code's without it, plus the changes that VASP finds in r²SCAN, since our DFT code can't add it with our PAW files that hold 4f electrons in the core."], "caution": "Some of these results are doubtful; see the notes after them.", "structure": {"cell": {"a": 12.162}, "sites": [["Fr", "8c", 0.25, 0.25, 0.25], ["Li", "4a", 0, 0, 0], ["Tm", "4b", 0.5, 0.5, 0.5], ["At", "24e", 0.249, 0, 0]], "relaxed_in": "r²SCAN+rVV10", "starting_structure": "a guess, made by putting other elements into another crystal's structure, with its cell estimated from like compounds, by learned potentials and a fit to DFT's volumes"}, "values": {"refractive_index_at_long_wavelengths": 2.13, "electronic_permittivity": 4.53, "refractive_index_at_589_nm": 2.24, "abbe_number": 13, "onset_of_direct_absorption_at_1_per_μm_eV": 3.59, "onset_above_band_gap_eV": 0.16, "onset_of_direct_absorption_at_10_per_μm_eV": 3.77, "direct_absorption_at_589_nm_per_μm": 0, "efficiency_of_an_ideal_solar_cell_0.5_μm_thick_by_direct_absorption_percent": 1.0}, "ground_state": {"method": "r²SCAN+rVV10", "program": "our DFT code", "energy_above_hull_meV_per_atom": 9, "magnetic_order_without_4f_moments": "none"}, "notes_on_the_results": {"notes": ["Every transition is moved up by 0.24 eV, which makes the least direct gap 3.43 eV, as in HSE06. That is also its band gap.", "The transition across r²SCAN+rVV10's least direct gap, at Γ, is forbidden or nearly so: its Kane energy 2|p|²/m is under 0.01 eV. The first transition at that point whose mean Kane energy is 1 eV or more lies 0.32 eV higher.", "Up to 10 eV, the mean ε₂, smoothed by 0.1 eV, has peaks of 6.1 at 4.1 eV, 7.8 at 6.6 eV and 3.7 at 9.1 eV.", "Spin–orbit coupling, which is left out, narrows the least direct gap by an estimated 0.62 eV, and may move the onsets by as much. A solar cell's efficiency could be far from this one.", "The remaining notes are on the crystal's structure and ground state.", "Tm's empty 4f level may really lie below the conduction band, and narrow the gap. Spin–orbit coupling, left out unless a result names it, is strong in At. In our r²SCAN tests it raised four astatides' formation energies by 0.2 eV per At atom, lowered KAtF₄'s by as much, and narrowed the astatides' gaps by up to 0.9 eV.", "The ground state's band edges weren't searched for again with spin–orbit coupling, so its gap with that may be too wide."]}, "run_times": {"this_property": ["Our DFT code, HSE06 single point with band energies (10 atoms, 16 k-points, bands at 2 k-points): 36 s on 32 vCPUs (AMD EPYC).", "Our DFT code, r²SCAN+rVV10 single point with independent-particle optics, 2 runs (10 atoms, 4×4×4 k-mesh): 19 s (1 k-point for the optics, 34 empty bands) and 2.0 min (79 empty bands, k·p interpolation between the k-points) on 4 vCPUs (AMD EPYC).", "Together these used 28 vCPU-minutes."]}}